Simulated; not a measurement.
{"formula": "Ti3PdN", "space_group": "Pm-3m", "property": "plasma frequency and Fermi velocity", "method": {"name": "r²SCAN", "program": "The DFT code and BoltzTraP2 26.3.1", "known_error": "In our tests on 28 metals, its plasma frequencies missed the measured ones by 13% in the median and were mostly too high, most of all in the magnets Fe and FeSn, at 1.7 and 2.6 times the measured."}, "notes": ["BoltzTraP2 interpolated the bands from 140 irreducible k-points. The sums over the Fermi surface are at 300 K, without spin–orbit coupling. The plasma frequency is Drude's, unscreened. All electrons are taken to have one mean free path λ, which isn't calculated. Correlations that make electrons heavier are left out."], "values": {"plasma_frequency_eV": 3.44, "rms_fermi_velocity_1e5_m_per_s": 3.83, "resistivity_times_mean_free_path_1e-16_ohm_m2": 16.6}, "structure": {"cell": {"a": 4.091}, "sites": [["Ti", "3c", 0, 0.5, 0.5], ["Pd", "1a", 0, 0, 0], ["N", "1b", 0.5, 0.5, 0.5]], "relaxed_in": "r²SCAN", "starting_structure": "a calculated one from the Alexandria database"}, "ground_state": {"method": "r²SCAN", "program": "dft", "energy_above_hull_meV_per_atom": 15, "magnetic_order": "none"}, "notes_on_the_results": {"notes": ["On their own k-mesh, these sums have 0.42 states per eV and atom at the Fermi level.", "The remaining notes are on the crystal's structure and ground state.", "The crystal lies 15 meV per atom above another structure of this formula, one from Alexandria in space group Imma."]}, "run_times": {"this_property": ["r²SCAN single point with band energies, 3 runs (5 atoms, 686 k-points): from 9 s (bands at 56 k-points) to 23 s (bands at 320 k-points) on 4 vCPUs (Intel Xeon), summing to 44 s.", "BoltzTraP2, band interpolation and Boltzmann transport, 2 runs (5 atoms, 6 bands): 7 s (56 irreducible k-points) and 10 s (140 irreducible k-points) on 4 vCPUs (AMD EPYC).", "Together these used 4.1 vCPU-minutes."]}}